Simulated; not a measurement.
{"material": "A free film of anatase (I4₁/amd) TiO2 with (101) faces, 6 layers of cations thick, in a 2×1 cell, at its crystal's own lattice, bare, doped with 1 × (1 N for O and 1 F for O) in the cell", "series": ["A free film of anatase (I4₁/amd) TiO2 with (101) faces, 6 layers of cations thick, in a 2×1 cell, at its crystal's own lattice, bare, doped with 1 × (a dopant's neutral group) in the cell. What changes is the dopant.", "A free film of TiO2, 6 layers of cations thick, with 4 in each, at its crystal's own lattice, doped with 1 × (1 N for O and 1 F for O) in the cell. What changes is the phase and its face."], "method": "Plane-wave PAW DFT in VASP 6.6.1, with static nuclei and a 600 eV cutoff, on a neutral periodic film of Ti24O46NF with 14 Å of vacuum and a dipole correction. It was cut from the crystal's r²SCAN+rVV10 structure (indexed on a cell of 3.775, 3.775 and 9.530 Å at 90.0°, 90.0° and 90.0°), with a face of 7.549 × 5.462 Å at 69.8°. Energies are on a 1×3 k-mesh that is shifted off Γ. Levels are on a 2×2 one with Γ, which can miss a band's edge, and so are HSE06's energies, as differences from r²SCAN+rVV10's. One-shot HSE06 is HSE06's energy and levels on r²SCAN+rVV10's orbitals, without self-consistency. There is no vibrational energy, substrate or electrode. The cell has 24 cation sites, 4 in each layer, so the dopants aren't dilute. At each depth the learned potential PET-MAD, with an electrostatic term of ours, searched their sites and surroundings, from the undoped film's r²SCAN+rVV10 structure. The dopants stay in the named layers of cations, or for an anion beside them, and anything that only balances their charge may lie about a layer further. The middle is only 2 layers under a face's, so it isn't the bulk. It is both central layers, which dopants may share, so the sign of the vacuum's step there can depend on which the search took. r²SCAN+rVV10 relaxed the lowest few, with every atom free and steps from PET-MAD, and the other functionals' values are single points on the lowest that keeps the phase, or failing that the lowest. For the solution energy the undoped film takes up 1 HF and 1 NH3 and gives off 2 H2O, with molecules as free ones at 0 K. By our own mark, a doped film keeps its phase if the bonds of the half of its cations that lie furthest from the dopants are, as vectors, within 0.16 Å of the undoped film's on average.", "known_errors": ["r²SCAN+rVV10's segregation energies, against 4 estimated from annealed surfaces (Y in ZrO2 and Al2O3, Ca in MgO and Mg in Al2O3): 143% off on average (our mark is 50%), and 3 are too large in size; 4 of 4 have the right sign. This missed our marks. Their trends across dopants, and the solution energies, are unchecked.", "The crystals' ionisation energies in HSE06, one-shot or self-consistent, against 9 from photoemission on oxides and GaN: 7% off on average (our mark is 10%), and 3 are too large in size; the changes between them are 71% off (mark 50%), and 24 of 27 go the right way. This missed our marks.", "A search with twice the effort, from another seed, found a lower form, by over 0.05 eV a cell, in 3 of 35 of the dopants' depths that keep their phase. The largest gain was 1.05 eV a cell, or 70% of their mean solution energy.", "In PBEsol, Quantum ESPRESSO's energies for each area differ from VASP's by 1.1% on average, in 82 of our bare films.", "On average over the 83 of our bare TiO2 films that had both, one-shot HSE06 differs from self-consistent HSE06 by 1.2% in the energy for each area, -0.04 eV (-0.4%) in the ionisation energy and +0.40 eV (+10.1%) in the gap.", "All these functionals put the anatase, brookite and α-PbO₂-type crystals under rutile, but calorimetry has the first two 27 and 7 meV per cation over it (Ranade et al., 2002), so comparisons of TiO2's phases are biased against rutile.", "A dopant's own empty level may be further off. One-shot gaps are wider than self-consistent ones by 10% in TiO2, 32% in CeO2, and within 5% of them in our other compounds that had both.", "A doped film often has several nearly tied forms, and which is lowest can change the vacuum's step by 1 eV, or as much as its whole size."], "thickness_at_the_crystal's_density_nm": 2.11, "segregation_energy_eV_per_N": {"about": "The film's energy with the dopants there, over that with them in its middle.", "in the top layer": {"r²SCAN+rVV10": -0.404, "r²SCAN": -0.384, "PBEsol": -0.376, "LDA": -0.363, "one-shot HSE06": -0.381, "methods_agree_on_the_sign": "yes"}, "in the second layer": {"r²SCAN+rVV10": -0.018, "r²SCAN": -0.029, "PBEsol": -0.022, "LDA": 0.031, "one-shot HSE06": -0.026, "methods_agree_on_the_sign": "too close to tell"}}, "about_the_edges": "Against the vacuum beside each face. The film's own edges are its last filled and first empty levels, wherever in the film they lie.", "the_undoped_film's_own_edges_eV": {"r²SCAN+rVV10": {"top": {"ionisation_energy": 7.69, "electron_affinity": 5.09}, "bottom": {"ionisation_energy": 7.7, "electron_affinity": 5.1}, "gap": 2.6}, "one-shot HSE06": {"top": {"ionisation_energy": 8.38, "electron_affinity": 4.27}, "bottom": {"ionisation_energy": 8.39, "electron_affinity": 4.28}, "gap": 4.11}}, "about_the_sites": "Coordinations are Hoppe's effective ones, with their weighted bond lengths, and charges are Bader's.", "with_the_dopants": {"in the top layer": {"search": "PET-MAD relaxed 572 starts, of which 0 left the phase, and r²SCAN+rVV10 relaxed 3. The others ended +0.15 and +0.16 eV from this one.", "r²SCAN+rVV10_change_in_the_bonds_far_from_them_A": 0.01, "that_change_in_each_layer_from_the_top_A": [0.1, 0.06, 0.03, 0.01, 0.01, 0.0], "solution_energy_eV_per_N": {"r²SCAN+rVV10": 1.118, "r²SCAN": 1.118, "PBEsol": 1.063, "LDA": 1.099, "one-shot HSE06": 1.047, "methods_agree_on_the_sign": "yes"}, "change_from_the_undoped_film_in_the_top's_vacuum_over_the_bottom's_eV": {"r²SCAN+rVV10": -0.08, "r²SCAN": -0.07, "PBEsol": -0.06, "LDA": -0.05}, "the_film's_own_edges_eV": {"r²SCAN+rVV10": {"top": {"ionisation_energy": 7.37, "electron_affinity": 5.0}, "bottom": {"ionisation_energy": 7.46, "electron_affinity": 5.08}, "gap": 2.37}, "one-shot HSE06": {"top": {"ionisation_energy": 7.89, "electron_affinity": 4.18}, "bottom": {"ionisation_energy": 7.98, "electron_affinity": 4.27}, "gap": 3.71}}, "r²SCAN+rVV10_sites": [{"what": "N", "depth_under_the_top_layer_A": 1.14, "as": "1 N on 3 cations at 1.90 Å, -1.33 e"}, {"what": "F", "depth_under_the_top_layer_A": -1.31, "distances_to_those_before_A": [2.53], "as": "1 F on 2 cations at 2.03 Å, -0.72 e"}]}, "in the second layer": {"search": "PET-MAD relaxed 572 starts, of which 0 left the phase, and r²SCAN+rVV10 relaxed 3. The others ended +0.01 and +0.07 eV from this one.", "r²SCAN+rVV10_change_in_the_bonds_far_from_them_A": 0.02, "that_change_in_each_layer_from_the_top_A": [0.06, 0.12, 0.06, 0.03, 0.01, 0.01], "solution_energy_eV_per_N": {"r²SCAN+rVV10": 1.504, "r²SCAN": 1.473, "PBEsol": 1.416, "LDA": 1.493, "one-shot HSE06": 1.403, "methods_agree_on_the_sign": "yes"}, "change_from_the_undoped_film_in_the_top's_vacuum_over_the_bottom's_eV": {"r²SCAN+rVV10": -0.18, "r²SCAN": -0.18, "PBEsol": -0.15, "LDA": -0.15}, "the_film's_own_edges_eV": {"r²SCAN+rVV10": {"top": {"ionisation_energy": 7.1, "electron_affinity": 4.88}, "bottom": {"ionisation_energy": 7.29, "electron_affinity": 5.07}, "gap": 2.22}, "one-shot HSE06": {"top": {"ionisation_energy": 7.59, "electron_affinity": 4.06}, "bottom": {"ionisation_energy": 7.78, "electron_affinity": 4.26}, "gap": 3.52}}, "r²SCAN+rVV10_sites": [{"what": "N", "depth_under_the_top_layer_A": 4.71, "as": "1 N on 3 cations at 1.90 Å, -1.35 e"}, {"what": "F", "depth_under_the_top_layer_A": 2.26, "distances_to_those_before_A": [2.57], "as": "1 F on 3 cations at 2.15 Å, -0.79 e"}]}, "in the middle": {"search": "PET-MAD relaxed 572 starts, of which 0 left the phase, and r²SCAN+rVV10 relaxed 3. The others ended +0.02 and +0.07 eV from this one.", "r²SCAN+rVV10_change_in_the_bonds_far_from_them_A": 0.01, "that_change_in_each_layer_from_the_top_A": [0.01, 0.03, 0.13, 0.03, 0.01, 0.01], "solution_energy_eV_per_N": {"r²SCAN+rVV10": 1.523, "r²SCAN": 1.503, "PBEsol": 1.438, "LDA": 1.463, "one-shot HSE06": 1.429, "methods_agree_on_the_sign": "yes"}, "change_from_the_undoped_film_in_the_top's_vacuum_over_the_bottom's_eV": {"r²SCAN+rVV10": 0.0, "r²SCAN": 0.0, "PBEsol": 0.0, "LDA": 0.0}, "the_film's_own_edges_eV": {"r²SCAN+rVV10": {"top": {"ionisation_energy": 7.42, "electron_affinity": 5.04}, "bottom": {"ionisation_energy": 7.43, "electron_affinity": 5.04}, "gap": 2.39}, "one-shot HSE06": {"top": {"ionisation_energy": 7.96, "electron_affinity": 4.22}, "bottom": {"ionisation_energy": 7.97, "electron_affinity": 4.23}, "gap": 3.74}}, "r²SCAN+rVV10_sites": [{"what": "F", "depth_under_the_top_layer_A": 7.33, "as": "1 F on 3 cations at 2.08 Å, -0.78 e"}, {"what": "N", "depth_under_the_top_layer_A": 7.34, "distances_to_those_before_A": [3.77], "as": "1 N on 3 cations at 1.87 Å, -1.32 e"}]}}, "r²SCAN+rVV10_structure_with_the_dopants_in_the_top_layer": {"cell_A": [[7.549, 0.0, 0.0], [1.887, 5.125, 0.0], [0.0, 0.0, 33.9]], "fractional_positions": {"F": "0.6795 0.2923 0.7942", "O": "0.1749 0.2927 0.7908; 0.0323 0.8760 0.7723; 0.5282 0.8813 0.7723; 0.3528 0.5927 0.7497; 0.8490 0.6004 0.7491; 0.2112 0.1600 0.7209; 0.5966 0.6096 0.6890; 0.1012 0.5978 0.6886; 0.9570 0.1755 0.6609; 0.4540 0.1793 0.6601; 0.7783 0.8853 0.6450; 0.2792 0.8837 0.6448; 0.6351 0.4642 0.6185; 0.1338 0.4595 0.6182; 0.0287 0.8854 0.5846; 0.5276 0.8884 0.5844; 0.3854 0.4577 0.5581; 0.8858 0.4572 0.5580; 0.7076 0.1689 0.5414; 0.2078 0.1688 0.5412; 0.5648 0.7402 0.5151; 0.0649 0.7399 0.5150; 0.9583 0.1652 0.4811; 0.4586 0.1659 0.4811; 0.8158 0.7364 0.4547; 0.3155 0.7367 0.4547; 0.6378 0.4476 0.4380; 0.1380 0.4474 0.4380; 0.4946 0.0205 0.4116; 0.9946 0.0204 0.4115; 0.8878 0.4475 0.3781; 0.3878 0.4476 0.3780; 0.7442 0.0214 0.3513; 0.2442 0.0215 0.3512; 0.5670 0.7302 0.3350; 0.0670 0.7302 0.3350; 0.4221 0.3096 0.3078; 0.9221 0.3096 0.3078; 0.8125 0.7478 0.2757; 0.3125 0.7479 0.2757; 0.6710 0.3137 0.2472; 0.1710 0.3137 0.2472; 0.4917 0.0306 0.2249; 0.9918 0.0306 0.2249; 0.3447 0.6186 0.2058; 0.8447 0.6187 0.2058", "Ti": "0.2572 0.9784 0.7656; 0.7558 0.9679 0.7651; 0.1215 0.5211 0.7491; 0.6174 0.5242 0.7422; 0.6888 0.2417 0.6655; 0.1864 0.2557 0.6640; 0.0485 0.8115 0.6423; 0.5449 0.8145 0.6400; 0.6177 0.5291 0.5621; 0.1167 0.5332 0.5614; 0.9767 0.0941 0.5382; 0.4756 0.0955 0.5373; 0.5475 0.8087 0.4583; 0.0472 0.8106 0.4580; 0.9071 0.3716 0.4349; 0.4067 0.3718 0.4346; 0.4761 0.0935 0.3539; 0.9760 0.0942 0.3538; 0.8369 0.6511 0.3327; 0.3368 0.6509 0.3325; 0.4023 0.3886 0.2476; 0.9023 0.3888 0.2475; 0.7667 0.9308 0.2313; 0.2667 0.9307 0.2312", "N": "0.7071 0.1670 0.7220"}}, "run_times": ["a crystal's r²SCAN+rVV10 relaxation in VASP, with steps from PET-MAD (6 atoms): 370 s on 8 vCPUs (Intel Xeon).", "a search of the faces with the learned potential PET-MAD, 4 runs (36 to 72 atoms): 168 to 471 s each on 16 vCPUs (AMD EPYC, Intel Xeon).", "a film's r²SCAN+rVV10 relaxation in VASP, with steps from PET-MAD (36 atoms): 1,035 s on 16 vCPUs (AMD EPYC).", "a film's r²SCAN+rVV10 relaxation in VASP, with steps from PET-MAD, 10 runs (72 atoms): 852 to 1,705 s each on 32 vCPUs (AMD EPYC, Intel Xeon).", "a search of the dopants' sites with the learned potential PET-MAD, 12 runs (72 atoms): 171 to 319 s each on 32 vCPUs (AMD EPYC, Intel Xeon).", "a film's single points in VASP, in r²SCAN+rVV10, r²SCAN, PBEsol and the LDA, with Bader's charges by critic2, 4 runs (72 atoms): 2,007 to 2,344 s each on 32 vCPUs (AMD EPYC, Intel Xeon).", "a film's one-shot HSE06 single point in VASP, after one in r²SCAN+rVV10, 4 runs (72 atoms): 1,187 to 1,844 s each on 32 vCPUs (AMD EPYC, Intel Xeon).", "a crystal's single points in VASP, in r²SCAN+rVV10, r²SCAN, PBEsol and the LDA, with Bader's charges by critic2 (12 atoms): 192 s on 8 vCPUs (AMD EPYC).", "a crystal's one-shot HSE06 single point in VASP, after one in r²SCAN+rVV10 (12 atoms): 230 s on 8 vCPUs (Intel Xeon).", "a molecule's r²SCAN+rVV10 relaxation in VASP, and its single points in the other functionals, 3 runs (2 to 4 atoms): 344 to 496 s each on 16 vCPUs (AMD EPYC, Intel Xeon)."]}